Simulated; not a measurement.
{"step": "H2O* → OH* + H*", "face": "CoAl(110)", "about": "Part of a network of reactions for the thermal atomic layer deposition of CoAl on itself. The slab was cut from the crystal at rev-vdW-DF2's lattice (a = 2.839 Å), and is 6.2 Å thick, with its lowest 50% of atoms held and Al and Co outermost. It's the face that NiAl and RhAl have lowest in rev-vdW-DF2, and its surface energy is 5% above that of CoAl's own lowest, (210), at the middle of the film's range of chemical potentials. In rev-vdW-DF2's tests of this slab with Cl, CO and an adatom, a finer k-mesh than the energies' moved an energy of adsorption by up to 0.02 eV (0.8%), a wider cell (where the site was the same) by 0.006 eV (0.3%), and more held layers by 0.04 eV (1.9%), where the percentages are of those energies' mean size. The clean slab has no moment in rev-vdW-DF2, but r²SCAN+rVV10 has a magnetic state that is 41 meV an atom lower, which isn't used.", "method": "Plane-wave PAW DFT in our DFT code. rev-vdW-DF2 made the structures and vibrations, from starts that learned potentials proposed, and r²SCAN+rVV10, optB88-vdW and RPBE are single points on those structures. optB88-vdW is close kin to rev-vdW-DF2, so their agreement shows little, and RPBE has no dispersion, so it binds large fragments too weakly. A star marks what is adsorbed. Each fragment is alone in its cell on a clean face, where a film that grows is crowded and rough. Energies are electronic, with no zero-point energy unless they say so. The slab is Al32Co32, with its lowest 32 atoms held, in a cell of 0.91 nm² by 22.5 Å, with a dipole correction. Its k-mesh is 2×2 shifted for structures and 3×3 shifted for energies, which are extrapolated from a Gaussian smearing of 0.2 eV. Each energy had a search for lower electronic states. rev-vdW-DF2's also tested for a magnet, and the other methods have spin only where it found one. Wavenumbers are with the slab held still, so by the reduced mass the stretch of a bond to one of its atoms is too low, by up to about half where that atom is much the lighter. Reactants and products are each at their lowest found, and apart, from runs that aren't among those timed here. Free molecules and solids were relaxed in rev-vdW-DF2 too, in cells and meshes of their own, and each method has one cutoff for them and the slab. Atoms count as bonded within 1.22 times the sum of their covalent radii plus 0.1 Å, and hollows of different stacking aren't told apart.", "search": "The learned potential PET-MAD began 18 scans and 40 guesses with the bonds half made, and refined the lowest, which it also tried at 24 other places. Another learned potential climbed from 32 copies of the lowest tops. DFT tried 3 of the lowest paths, and a lower one may exist. Moves between sites and conformers are taken to be faster than the step. One calculator jumped between all these structures, which is the likely cause of any warning on its trajectory's energy.", "known_errors": ["Against 15 barriers of small molecules on Ru, Rh, Ir and NiAl, derived from measurements (three are those of functionals that match molecular beams, one of them RPBE), the mean absolute error was 0.41 eV (46% of the mean size) in rev-vdW-DF2, 0.50 (55%) in r²SCAN+rVV10, 0.35 (39%) in optB88-vdW and 0.16 (18%) in RPBE. On average rev-vdW-DF2 put the 7 from the gas 0.56 eV (77%) too low, the 5 splittings on the surface 0.29 eV (31%) too low and the 3 recombinations 0.28 eV (22%) too high. In rev-vdW-DF2, 29 differences between them of over 0.2 eV (0.87 on average) were 58% off, and 86% had the right sign. So rev-vdW-DF2 missed our pass mark (0.2 eV and 25%, with differences under 50% off and 85% right in sign). RPBE met it. Trends between faces are barely tested. No measured case had a halogen, a precursor or a large ligand, or was on Mo or a silicide.", "A random 162 steps were searched again on PET-MAD alone, about three times as hard and from another seed. In rev-vdW-DF2 its top was over 0.1 eV lower (about 14% of a typical barrier) in 24, and that much higher in 11. Only 10 of the lower ones were converged saddles that lead to the products, and those were at most 0.5 eV lower.", "As a test of the program alone, VASP made r²SCAN+rVV10 single points on the same structures for 1099 steps of smaller fragments without spin. Its barriers differed from our DFT code's by a mean 0.004 eV (0.6% of their mean size), and by at most 0.03."], "outcome": "The top is a saddle that was converged on DFT's forces, with a negative curvature along its mode. DFT relaxations from its two sides gave the structures before and after it. Those could stop at 0.05 eV/Å, so either may be a shelf and no true minimum.", "top_above_the_reactants_eV": {"rev-vdW-DF2": 0.48, "r²SCAN+rVV10": 0.49, "optB88-vdW": 0.5, "RPBE": 0.61, "range": "0.13 eV, 25% of their mean size (0.02 eV without RPBE)"}, "top_above_the_free_molecule_eV": {"rev-vdW-DF2": 0.03, "r²SCAN+rVV10": 0.01, "optB88-vdW": 0.03, "RPBE": 0.49, "range": "0.48 eV, 343% of their mean size (0.02 eV without RPBE)", "signs": "too near zero to tell"}, "reaction_energy_eV": {"rev-vdW-DF2": -1.15, "r²SCAN+rVV10": -1.45, "optB88-vdW": -1.13, "RPBE": -0.79, "range": "0.66 eV, 58% of their mean size (0.32 eV without RPBE)", "signs": "agree"}, "rates": {"about": "By transition-state theory, at kT/h over the highest in free energy of the top and the two sides, with no tunnelling, diffusion or count of equivalent paths. Where two fragments meet, a constant is per site, and is to be multiplied by both coverages. The adsorbate's atoms vibrate harmonically on a rigid slab, with imaginary modes and those under 50 cm⁻¹ raised to that, which understates the entropy of what is loosely bound.", "°C": [200, 300, 400], "forward": {"rev-vdW-DF2_zero_point_change_to_the_top_eV": -0.2, "rev-vdW-DF2_prefactor_over_the_top_at_300_°C_per_s": "1.3e+12", "log10_rate_constant_per_s": {"rev-vdW-DF2": [9.1, 9.6, 10.0], "r²SCAN+rVV10": [8.9, 9.5, 9.9], "optB88-vdW": [8.9, 9.4, 9.9], "RPBE": [7.7, 8.5, 9.0], "range": [1.4, 1.1, 1.0], "range_without_RPBE": [0.2, 0.2, 0.1]}}, "backward": {"rev-vdW-DF2_zero_point_change_to_the_top_eV": -0.08, "rev-vdW-DF2_prefactor_over_the_top_at_300_°C_per_s": "2.6e+13", "log10_rate_constant_per_s": {"rev-vdW-DF2": [-3.1, -0.2, 1.9], "r²SCAN+rVV10": [-6.5, -3.0, -0.5], "optB88-vdW": [-3.2, -0.2, 1.9], "RPBE": [-0.7, 1.9, 3.6], "range": [5.8, 4.9, 4.1], "range_without_RPBE": [3.4, 2.8, 2.4]}}, "from_the_gas": {"about": "Of an ideal gas that is trapped at every collision, and then either leaves or takes this step, on 15 sites a nm².", "collisions_per_site_and_s_at_10_Pa": [19000.0, 17000.0, 16000.0], "log10_chance_per_collision": {"rev-vdW-DF2": [-1.7, -1.8, -1.8], "r²SCAN+rVV10": [-1.5, -1.7, -1.7], "optB88-vdW": [-1.8, -1.9, -1.9], "RPBE": [-6.7, -5.9, -5.3], "range": [5.2, 4.2, 3.6], "range_without_RPBE": [0.3, 0.2, 0.2]}}}, "in_rev-vdW-DF2": {"apart": {"H2O*": "O to 1 Al", "H*": "H to 2 Co", "OH*": "O to 1 Al and 2 Co"}, "along_the_path": {"before": {"eV_against_the_top_on_the_structures_mesh": -0.48, "parting_O1–H3_Å": 0.98, "bonded": "O to 1 Al"}, "top": {"eV_against_the_top_on_the_structures_mesh": 0.0, "parting_O1–H3_Å": 1.32, "bonded": "O to 1 Al"}, "after": {"eV_against_the_top_on_the_structures_mesh": -1.59, "parting_O1–H3_Å": 3.01, "bonded": "O to 2 Al and 1 Co; H to 2 Co"}}, "at_the_top": {"bonds_to_the_slab_Å": {"O1–Al(s)": [1.9]}, "own_bonds_Å": {"O1–H2": 0.98}, "bader_charge_e": -0.56, "bader_charges_e": {"O1": -1.24, "H2": 0.55, "H3": 0.13}, "work_function_eV": {"clean": 5.0, "with_it": 4.8}, "largest_move_of_a_slab_atom_Å": 0.21, "wavenumbers_cm-1": "1201i 114 159 365 424 551 783 1022 3560", "structure_Å": "O1 0.00 0.00 1.88; H2 0.47 0.67 2.43; H3 0.88 -0.61 1.12; Al(s) -0.70 0.49 0.18"}}, "notes": ["No barrier was sought between the gas and its adsorbed state."], "run_times": ["a search for a fragment's poses with the learned potential PET-MAD (67 atoms): 130 s on 16 vCPUs (AMD EPYC).", "a search for a step's saddles with the learned potential PET-MAD (67 atoms): 833 s on 16 vCPUs (AMD EPYC).", "rev-vdW-DF2 search for a saddle and its ends in our DFT code, with the learned potential PET-MAD choosing the steps, 2 runs (67 atoms): 419 to 566 s each on 16 vCPUs (AMD EPYC).", "rev-vdW-DF2 relaxation of a slab in our DFT code (64 atoms): 17 s on 16 vCPUs (AMD EPYC).", "rev-vdW-DF2 single point on a slab in our DFT code, with a search for lower electronic states, 3 runs (64 to 67 atoms): 11 to 348 s each on 16 vCPUs (AMD EPYC).", "r²SCAN+rVV10 single point on a slab in our DFT code, with a search for lower electronic states, 2 runs (64 to 67 atoms): 62 to 136 s each on 16 vCPUs (AMD EPYC).", "optB88-vdW single point on a slab in our DFT code, with a search for lower electronic states, 2 runs (64 to 67 atoms): 23 to 34 s each on 16 vCPUs (AMD EPYC).", "RPBE single point on a slab in our DFT code, with a search for lower electronic states, 2 runs (64 to 67 atoms): 15 to 28 s each on 16 vCPUs (AMD EPYC).", "searches for saddles and their ends with a learned potential, and not DFT (67 atoms): 19 s on one shared H100.", "rev-vdW-DF2 force constants of an adsorbate by finite differences in our DFT code (67 atoms): 201 s on 16 vCPUs (AMD EPYC)."]}